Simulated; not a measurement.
{"formula": "BaCa7Mg5", "space_group": "Imm2", "property": "electric field gradients and quadrupole couplings", "method": {"name": "r²SCAN", "program": "dft", "known_error": "In our tests on 74 crystals, 83 quadrupole couplings of various elements lay typically 10% from the measured ones, and within 25% four times in five, though small ones can be far off."}, "notes": ["The gradients are for atoms at rest. Vzz is the tensor's principal value of largest size. A coupling is the size of eQVzz/h, for the isotope's tabulated quadrupole moment Q (Stone, IAEA, INDC(NDS)-0833, 2021). A site's number counts its element's sites in the structure's order."], "caution": "Some of these results are doubtful; see the notes after them.", "values": {"sites": {"Ba": {"Vzz_1e21_V_per_m2": 2.92, "asymmetry": 0.65, "isotope": "137Ba", "quadrupole_coupling_size_MHz": 16.7, "highest_NQR_line_MHz": 8.9}, "Ca1": {"Vzz_1e21_V_per_m2": 2.36, "asymmetry": 0.25, "isotope": "43Ca", "quadrupole_coupling_size_MHz": 2.33, "highest_NQR_line_MHz": 0.495}, "Ca2": {"Vzz_1e21_V_per_m2": 1.98, "asymmetry": 0.26, "isotope": "43Ca", "quadrupole_coupling_size_MHz": 1.95, "highest_NQR_line_MHz": 0.416}, "Ca3": {"Vzz_1e21_V_per_m2": 1.03, "asymmetry": 0.79, "isotope": "43Ca", "quadrupole_coupling_size_MHz": 1.02, "highest_NQR_line_MHz": 0.203}, "Ca4": {"Vzz_1e21_V_per_m2": -1.56, "asymmetry": 0.05, "isotope": "43Ca", "quadrupole_coupling_size_MHz": 1.54, "highest_NQR_line_MHz": 0.331}, "Ca5": {"Vzz_1e21_V_per_m2": 2.09, "asymmetry": 0.04, "isotope": "43Ca", "quadrupole_coupling_size_MHz": 2.07, "highest_NQR_line_MHz": 0.443}, "Mg1": {"Vzz_1e21_V_per_m2": 0.51, "asymmetry": 0.82, "Vzz_axis": "along c", "isotope": "25Mg", "quadrupole_coupling_size_MHz": 2.44, "highest_NQR_line_MHz": 0.666}, "Mg2": {"Vzz_1e21_V_per_m2": -0.25, "asymmetry": 0.41, "Vzz_axis": "at 30° to its shortest bond (to Mg)", "isotope": "25Mg", "quadrupole_coupling_size_MHz": 1.22, "highest_NQR_line_MHz": 0.353}}}, "structure": {"cell": {"a": 6.732, "b": 11.679, "c": 11.919}, "sites": [["Ba", "2a", 0, 0, 0], ["Ca", "2a", 0, 0, 0.3361], ["Ca", "2a", 0, 0, 0.6464], ["Ca", "2b", 0, 0.5, 0.2603], ["Ca", "4d", 0, 0.3008, 0.4945], ["Ca", "4d", 0, 0.3463, 0.9801], ["Mg", "2b", 0, 0.5, 0.7146], ["Mg", "8e", 0.25, 0.2433, 0.2387]], "relaxed_in": "r²SCAN", "starting_structure": "a calculated one from the Alexandria database"}, "ground_state": {"method": "r²SCAN", "program": "dft", "energy_above_hull_meV_per_atom": 44, "magnetic_order": "none"}, "notes_on_the_results": {"notes": ["At Mg2, a coarser mesh of k-points changes the gradient by 6%.", "At Ba, Ca1, Ca2, Ca3, Ca4 and Ca5, a coarser mesh of k-points may change the gradient by up to a quarter, or by 0.04 × 10²¹ V/m² where it is small.", "Where the asymmetry is near 1, Vzz's sign and axis say little."]}, "run_times": {"this_property": ["r²SCAN single point with electric field gradients, 2 runs (13 atoms): 15 s (180 k-points) and 27 s (500 k-points) on 16 vCPUs (AMD EPYC)."]}}